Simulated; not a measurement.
{"subject": "Diffusion of Bi along the Σ5 (310)[001] symmetric tilt boundary of Mo (bcc)", "series": ["Solutes and the host's own atoms diffusing along the Σ5 (310)[001] symmetric tilt boundary of Mo (bcc), in which the moving element changes", "Diffusion of Bi along grain boundaries of Mo (bcc), in which the boundary changes", "Diffusion of Bi along the Σ5 (310)[001] symmetric tilt boundary of metals, in which the host changes"], "method": "Plane-wave PAW r²SCAN, at a cutoff of 450 eV, with no spin–orbit coupling, zero-point energy, tunnelling or entropy. The periodic cell has 130 sites and one defect, 9.3 Å from its images. Its size is fixed, as are the atoms at its second boundary, 13.2 Å away. The perfect crystal's cell has 128 sites, and meshes that are about as dense. A learned potential proposed the defect's forms and the hops between them, some of several atoms at once, within about 4.5 Å of the boundary. An optimiser of ours then relaxed on r²SCAN's forces the forms that might be lowest, and the forms and saddles of the lowest routes, aiming at 0.03 eV/Å, on 5 k-points and with a Gaussian smearing of 0.25 eV. Those runs had no spin. It passed by those of the host's hops that the potential, corrected by the case's DFT results, put about 0.3 eV or more under their route's top. For some lesser hop it found only a path that stays under the route's top, and no saddle. Hops in which atoms pass from site to site in a ring round the cell were left out. Each relaxed hop was traced from end to end, in steps that move no atom by more than about 1 Å, so a short one may have no points but its ends and its top. No frequencies were calculated. Each energy is a single point on 26 k-points, with a search for lower electronic states, extrapolated from a smearing of 0.15 eV. There the program solves a few k-points and interpolates to the rest, and the search's trials take a coarser mesh. The other methods are such single points on r²SCAN's deciding structures, on 26 k-points, scaled to their own volume of Mo: PBEsol (300 eV, lengths × 0.9932) and RPBE (300 eV, lengths × 1.008). Lengths, charges and moments are r²SCAN's. A route is a chain of hops that carries Bi on without end, at least partly along the named direction, and its migration barrier is its highest point over that defect's lowest form. A guest and its vacancy or extra atom travel together, within about half the cell's width, so routes on which they part are left out. Each activation energy counts from the lowest state in its own cell, so where the boundary binds the mover it can have a higher one than the crystal and still carry more. An activation energy adds the cost of forming that defect from the lowest state of Bi in the same cell, with the host's atoms taken from or given to the perfect crystal.", "known_errors": "In random cases without a gap, a second search, twice as hard and on another potential, changed the easiest direction's value by 0.03 eV on average (2% of the mean value), and by over 0.1 eV in 4 of 32, and the other direction's by 0.02 eV on average (1% of the mean value), and by over 0.1 eV in 3 of 32. In tests, mostly of metals' grain boundaries, a new search in a cell of about twice the area changed the easiest direction's value by 0.15 eV on average (8% of the mean value), and by over 0.1 eV in 7 of 12, and the other direction's by 0.13 eV on average (6% of the mean value), and by over 0.1 eV in 3 of 11. One ordered boundary or interface at 0 K isn't a real one, which is more disordered and has many routes.", "lab_check": "This sort missed its lab check, of activation energies in metals. Differences between guests in one metal were off by 0.41 eV, or 148% of their measured size. Differences between metals' self-diffusion were off by 0.50 eV, or 54% of their measured size. Most guests' measurements are of the triple product, which includes segregation, and were compared with the route's top over the guest in the perfect crystal. The median of three of our higher-energy boundaries stood for a polycrystal. Each was taken in its easiest direction, though a real polycrystal needs the harder ones too.", "clean_boundary": {"method": "r²SCAN", "crystal": "bcc", "sigma": 5, "disorientation_deg": 36.87, "energy_J_m2": 1.835, "excess_volume_A": 0.24, "work_of_separation_J_m2": 4.91, "roomiest_hole_radius_A": 2.19, "roomiest_hole_radius_in_the_bulk_A": 1.76, "repeat_in_coincidence_cells": 1, "found_by": "A search of 1,734 trials on interatomic potentials, ranked by the learned PET-MAD, varied the grains' slide, the boundary's number of atoms and its repeat, at the crystal's composition. r²SCAN relaxed the lowest candidates, and this is the lowest of those that ended soundly, or the simplest that ties with it."}, "doubts": ["Some of these results are doubtful; see the notes after them."], "in_the_perfect_crystal": [{"defect": "Bi on a site", "searched": {"PET-MAD": {"starts": 5, "forms": 1}, "r²SCAN": {"forms": 1}}, "forms": [{"form": "A", "Bi": {"neighbours_A": {"Mo": [2.82, 2.82, 2.82, 2.82, 2.82, 2.82, 2.82, 2.82, 3.16, 3.16, 3.16, 3.17, 3.17, 3.17]}, "next_atom_beyond_those_A": 4.48, "Voronoi_volume_A3": 16.9, "from_the_nearest_Mo_site_A": 0.0, "Bader_charge_e": -0.39}, "over_the_lowest_form_eV": {"r²SCAN": 0.0}}], "lowest_form_over_the_lowest_state_of_Bi_here_eV": {"r²SCAN": 0.0, "PBEsol": 0.0, "RPBE": 0.0}}, {"defect": "Bi in place of Mo, with one Mo vacancy", "searched": {"PET-MAD": {"starts": 25, "forms": 6, "paths": 16}, "r²SCAN": {"forms": 2, "paths": 2}}, "forms": [{"form": "A", "Bi": {"neighbours_A": {"Mo": [2.76, 2.76, 2.76, 2.93, 2.93, 2.93, 2.99, 2.99, 2.99, 3.11, 3.38, 3.38, 3.38]}, "next_atom_beyond_those_A": 4.14, "Voronoi_volume_A3": 19.3, "from_the_nearest_Mo_site_A": 0.38, "Bader_charge_e": -0.33}, "emptiest_Mo_site_before_it_was_emptied": {"neighbours_A": {"Mo": [2.73, 2.73, 2.73, 2.73, 2.73, 2.73, 2.73, 2.73, 3.15, 3.15, 3.15, 3.15, 3.15, 3.15]}, "next_atom_beyond_those_A": 4.46, "Voronoi_volume_A3": 15.6}, "nearest_atom_to_that_site_now_A": 2.35, "Bi_to_that_A": 2.35, "over_the_lowest_form_eV": {"r²SCAN": 0.0}}, {"form": "B", "Bi": {"neighbours_A": {"Mo": [2.82, 2.82, 2.82, 2.82, 2.82, 2.83, 2.84, 2.84, 3.14, 3.14, 3.15, 3.15, 3.19, 3.19]}, "next_atom_beyond_those_A": 4.46, "Voronoi_volume_A3": 16.9, "from_the_nearest_Mo_site_A": 0.03, "Bader_charge_e": -0.38}, "emptiest_Mo_site_before_it_was_emptied": {"neighbours_A": {"Mo": [2.73, 2.73, 2.73, 2.73, 2.73, 2.73, 2.73, 2.73, 3.15, 3.15, 3.15, 3.15, 3.15, 3.15]}, "next_atom_beyond_those_A": 4.46, "Voronoi_volume_A3": 15.6}, "nearest_atom_to_that_site_now_A": 2.67, "Bi_to_that_A": 4.42, "over_the_lowest_form_eV": {"r²SCAN": 1.03}}], "lowest_form_over_the_lowest_state_of_Bi_here_eV": {"r²SCAN": 1.96, "PBEsol": 1.92, "RPBE": 1.72}, "main_hops": [{"hop": 1, "between_forms": ["A", "A"], "atoms_that_move_A": [["Bi", 1.96]], "Bi_at_the_top": {"neighbours_A": {"Mo": [2.75, 2.75, 2.75, 2.75, 2.75, 2.75]}, "next_atom_beyond_those_A": 3.43, "Voronoi_volume_A3": 20.7, "Bader_charge_e": -0.2}, "top_over_its_two_ends_eV": {"r²SCAN": [0.41, 0.41]}, "top_over_the_lowest_form_eV": {"r²SCAN": 0.41}}, {"hop": 2, "between_forms": ["A", "B"], "atoms_that_move_A": [["Mo", 2.67]], "Mo_at_the_top": {"neighbours_A": {"Mo": [2.6, 2.7, 2.7, 2.7, 2.7, 2.84, 3.14, 3.14], "Bi": [3.06]}, "next_atom_beyond_those_A": 3.6, "Voronoi_volume_A3": 19.2, "Bader_charge_e": 0.1}, "top_over_its_two_ends_eV": {"r²SCAN": [2.01, 0.97]}, "top_over_the_lowest_form_eV": {"r²SCAN": 2.01}}], "lowest_route_in_any_direction": {"hops_in_a_repeat": 7, "repeat_A": 2.74, "highest_hop": 2, "migration_barrier_eV": {"r²SCAN": 2.01, "PBEsol": 1.89, "RPBE": 1.82}}}, {"defect": "Bi as an interstitial, or on a site beside an interstitial Mo atom", "not_calculated": "The learned potential put this defect's forms, and any routes that it found, over 1 eV above another's."}], "at_the_boundary": [{"defect": "Bi on a site", "searched": {"PET-MAD": {"starts": 21, "forms": 5}, "r²SCAN": {"forms": 1}}, "forms": [{"form": "A", "Bi": {"height_A": 0.0, "neighbours_A": {"Mo": [2.72, 2.72, 2.83, 2.83, 3.02, 3.03, 3.09, 3.1, 3.2, 3.2, 3.24, 3.24, 3.41, 3.41]}, "next_atom_beyond_those_A": 4.06, "Voronoi_volume_A3": 19.0, "from_the_nearest_Mo_site_A": 0.17, "Bader_charge_e": -0.34}, "over_the_lowest_form_eV": {"r²SCAN": 0.0}}], "lowest_form_over_the_lowest_state_of_Bi_here_eV": {"r²SCAN": 0.0, "PBEsol": 0.0, "RPBE": 0.0}}, {"defect": "Bi in place of Mo, with one Mo vacancy", "searched": {"PET-MAD": {"starts": 167, "forms": 143, "paths": 527}, "r²SCAN": {"forms": 13, "paths": 11, "further_tops_looked_at": 7}}, "forms": [{"form": "A", "Bi": {"height_A": 0.04, "neighbours_A": {"Mo": [2.86, 2.87, 2.9, 3.06, 3.09, 3.11, 3.11, 3.24, 3.3, 3.56]}, "next_atom_beyond_those_A": 3.61, "Voronoi_volume_A3": 22.6, "from_the_nearest_Mo_site_A": 1.24, "Bader_charge_e": -0.15}, "emptiest_Mo_site_before_it_was_emptied": {"height_A": 1.19, "neighbours_A": {"Mo": [2.53, 2.63, 2.63, 2.64, 2.73, 2.77, 3.09, 3.09, 3.12, 3.15, 3.15, 3.2, 3.32]}, "next_atom_beyond_those_A": 3.95, "Voronoi_volume_A3": 16.4}, "nearest_atom_to_that_site_now_A": 1.33, "Bi_to_that_A": 1.33, "over_the_lowest_form_eV": {"r²SCAN": 0.0}}, {"form": "B", "Bi": {"height_A": 0.9, "neighbours_A": {"Mo": [2.63, 2.73, 2.88, 2.97, 2.99, 2.99, 3.03, 3.11, 3.32]}, "next_atom_beyond_those_A": 3.52, "Voronoi_volume_A3": 21.5, "from_the_nearest_Mo_site_A": 0.65, "Bader_charge_e": -0.3}, "emptiest_Mo_site_before_it_was_emptied": {"height_A": 0.0, "neighbours_A": {"Mo": [2.63, 2.63, 2.63, 2.63, 2.99, 2.99, 3.09, 3.09, 3.15, 3.15, 3.2, 3.2, 3.29, 3.29]}, "next_atom_beyond_those_A": 4.19, "Voronoi_volume_A3": 17.3}, "nearest_atom_to_that_site_now_A": 1.98, "Bi_to_that_A": 1.98, "over_the_lowest_form_eV": {"r²SCAN": 0.93}}, {"form": "C", "Bi": {"height_A": 1.3, "neighbours_A": {"Mo": [2.67, 2.71, 2.78, 2.9, 2.92, 2.95, 2.95, 3.03, 3.26]}, "next_atom_beyond_those_A": 3.42, "Voronoi_volume_A3": 20.1, "from_the_nearest_Mo_site_A": 0.48, "Bader_charge_e": -0.38}, "emptiest_Mo_site_before_it_was_emptied": {"height_A": 2.11, "neighbours_A": {"Mo": [2.63, 2.64, 2.7, 2.72, 2.73, 2.74, 2.77, 2.99, 3.12, 3.15, 3.15, 3.15, 3.17]}, "next_atom_beyond_those_A": 3.95, "Voronoi_volume_A3": 16.0}, "nearest_atom_to_that_site_now_A": 2.29, "Bi_to_that_A": 2.29, "over_the_lowest_form_eV": {"r²SCAN": 1.25}}, {"form": "D", "Bi": {"height_A": 1.18, "neighbours_A": {"Mo": [2.63, 2.78, 2.79, 2.82, 2.82, 2.85, 3.11, 3.11, 3.14, 3.21, 3.33]}, "next_atom_beyond_those_A": 3.56, "Voronoi_volume_A3": 19.1, "from_the_nearest_Mo_site_A": 0.2, "Bader_charge_e": -0.43}, "emptiest_Mo_site_before_it_was_emptied": {"height_A": 1.19, "neighbours_A": {"Mo": [2.53, 2.63, 2.63, 2.64, 2.73, 2.77, 3.09, 3.09, 3.12, 3.15, 3.15, 3.2, 3.32]}, "next_atom_beyond_those_A": 3.95, "Voronoi_volume_A3": 16.4}, "nearest_atom_to_that_site_now_A": 2.28, "Bi_to_that_A": 2.95, "over_the_lowest_form_eV": {"r²SCAN": 1.38}}, {"form": "E", "Bi": {"height_A": 1.14, "neighbours_A": {"Mo": [2.64, 2.74, 2.75, 2.85, 2.89, 2.9, 3.15, 3.15, 3.17, 3.21, 3.27, 3.28]}, "next_atom_beyond_those_A": 3.88, "Voronoi_volume_A3": 18.9, "from_the_nearest_Mo_site_A": 0.07, "Bader_charge_e": -0.43}, "emptiest_Mo_site_before_it_was_emptied": {"height_A": 1.19, "neighbours_A": {"Mo": [2.53, 2.63, 2.63, 2.64, 2.73, 2.77, 3.09, 3.09, 3.12, 3.15, 3.15, 3.2, 3.32]}, "next_atom_beyond_those_A": 3.95, "Voronoi_volume_A3": 16.4}, "nearest_atom_to_that_site_now_A": 2.36, "Bi_to_that_A": 3.11, "over_the_lowest_form_eV": {"r²SCAN": 1.41}}, {"form": "F", "Bi": {"height_A": 1.08, "neighbours_A": {"Mo": [2.63, 2.76, 2.77, 2.84, 2.88, 2.9, 3.15, 3.17, 3.17, 3.18, 3.19, 3.22]}, "next_atom_beyond_those_A": 3.83, "Voronoi_volume_A3": 18.8, "from_the_nearest_Mo_site_A": 0.12, "Bader_charge_e": -0.43}, "emptiest_Mo_site_before_it_was_emptied": {"height_A": 1.19, "neighbours_A": {"Mo": [2.53, 2.63, 2.63, 2.64, 2.73, 2.77, 3.09, 3.09, 3.12, 3.15, 3.15, 3.2, 3.32]}, "next_atom_beyond_those_A": 3.95, "Voronoi_volume_A3": 16.4}, "nearest_atom_to_that_site_now_A": 2.34, "Bi_to_that_A": 3.23, "over_the_lowest_form_eV": {"r²SCAN": 1.55}}, {"form": "G", "Bi": {"height_A": 1.08, "neighbours_A": {"Mo": [2.64, 2.75, 2.81, 2.85, 2.86, 2.92, 3.17, 3.18, 3.18, 3.25, 3.25, 3.28]}, "next_atom_beyond_those_A": 3.78, "Voronoi_volume_A3": 19.6, "from_the_nearest_Mo_site_A": 0.18, "Bader_charge_e": -0.36}, "emptiest_Mo_site_before_it_was_emptied": {"height_A": 0.0, "neighbours_A": {"Mo": [2.63, 2.63, 2.63, 2.63, 2.99, 2.99, 3.09, 3.09, 3.15, 3.15, 3.2, 3.2, 3.29, 3.29]}, "next_atom_beyond_those_A": 4.19, "Voronoi_volume_A3": 17.3}, "nearest_atom_to_that_site_now_A": 2.4, "Bi_to_that_A": 3.04, "over_the_lowest_form_eV": {"r²SCAN": 1.89}}], "lowest_form_over_the_lowest_state_of_Bi_here_eV": {"r²SCAN": 0.8, "PBEsol": 0.69, "RPBE": 0.6}, "main_hops": [{"hop": 1, "between_forms": ["D", "E"], "atoms_that_move_A": [["Bi", 2.9]], "Bi_at_the_top": {"height_A": 0.89, "neighbours_A": {"Mo": [2.57, 2.61, 2.67, 2.8, 3.08, 3.19]}, "next_atom_beyond_those_A": 3.45, "Voronoi_volume_A3": 21.6, "Bader_charge_e": -0.25}, "top_over_its_two_ends_eV": {"r²SCAN": [0.98, 0.96]}, "top_over_the_lowest_form_eV": {"r²SCAN": 2.37}}, {"hop": 2, "between_forms": ["C", "G"], "atoms_that_move_A": [["Mo", 2.67]], "Mo_at_the_top": {"height_A": 0.89, "neighbours_A": {"Mo": [2.43, 2.85, 2.99, 3.02, 3.02, 3.02, 3.16, 3.25], "Bi": [2.96]}, "next_atom_beyond_those_A": 3.48, "Voronoi_volume_A3": 21.2, "Bader_charge_e": 0.19}, "top_over_its_two_ends_eV": {"r²SCAN": [1.21, 0.58]}, "top_over_the_lowest_form_eV": {"r²SCAN": 2.47}}, {"hop": 3, "between_forms": ["F", "B"], "atoms_that_move_A": [["Mo", 2.84]], "Mo_at_the_top": {"height_A": 0.56, "neighbours_A": {"Mo": [2.51, 2.52, 2.65, 2.89, 3.11], "Bi": [2.88]}, "next_atom_beyond_those_A": 3.27, "Voronoi_volume_A3": 20.8, "Bader_charge_e": 0.09}, "top_over_its_two_ends_eV": {"r²SCAN": [1.01, 1.63]}, "top_over_the_lowest_form_eV": {"r²SCAN": 2.56}}], "lowest_route_along_[001]": {"hops_in_a_repeat": 12, "repeat_A": {"[001]": 3.15, "[1-30]": 0.0}, "highest_hop": 2, "migration_barrier_eV": {"r²SCAN": 2.47, "PBEsol": 2.49, "RPBE": 2.34}}, "lowest_route_along_[1-30]": {"hops_in_a_repeat": 14, "repeat_A": {"[001]": 1.58, "[1-30]": 4.98}, "highest_hop": 3, "migration_barrier_eV": {"r²SCAN": 2.56, "PBEsol": 2.72, "RPBE": 2.53}}}, {"defect": "Bi as an interstitial, or on a site beside an interstitial Mo atom", "searched": {"PET-MAD": {"starts": 152, "forms": 50, "paths": 515}, "r²SCAN": {"forms": 11, "paths": 7, "further_tops_looked_at": 36}}, "forms": [{"form": "A", "Bi": {"height_A": 1.02, "neighbours_A": {"Mo": [2.7, 2.8, 2.82, 2.98, 3.02, 3.02, 3.05, 3.11, 3.12, 3.23, 3.26, 3.35]}, "next_atom_beyond_those_A": 3.47, "Voronoi_volume_A3": 19.5, "from_the_nearest_Mo_site_A": 0.31, "Bader_charge_e": -0.33}, "Mo_atom_farthest_off_a_site": {"height_A": 0.04, "neighbours_A": {"Mo": [2.45, 2.47, 2.49, 2.52, 2.69, 2.7]}, "next_atom_beyond_those_A": 3.05, "Voronoi_volume_A3": 15.8, "from_the_nearest_Mo_site_A": 1.75}, "Bi_to_that_A": 3.05, "host_atoms_well_off_their_sites": 3, "over_the_lowest_form_eV": {"r²SCAN": 0.0}}, {"form": "B", "Bi": {"height_A": 1.08, "neighbours_A": {"Mo": [2.73, 2.78, 2.79, 2.83, 2.93, 3.0, 3.0, 3.11, 3.15, 3.16, 3.31]}, "next_atom_beyond_those_A": 3.49, "Voronoi_volume_A3": 19.1, "from_the_nearest_Mo_site_A": 0.32, "Bader_charge_e": -0.34}, "Mo_atom_farthest_off_a_site": {"height_A": 0.02, "neighbours_A": {"Mo": [2.43, 2.47, 2.5, 2.5, 2.74, 2.78, 2.9, 3.03]}, "next_atom_beyond_those_A": 3.3, "Voronoi_volume_A3": 15.8, "from_the_nearest_Mo_site_A": 1.68}, "Bi_to_that_A": 3.76, "host_atoms_well_off_their_sites": 3, "over_the_lowest_form_eV": {"r²SCAN": 0.04}}, {"form": "C", "Bi": {"height_A": 0.0, "neighbours_A": {"Mo": [2.69, 2.7, 2.85, 2.86, 3.0, 3.0, 3.08, 3.09, 3.13, 3.14, 3.29, 3.3, 3.49, 3.49]}, "next_atom_beyond_those_A": 3.98, "Voronoi_volume_A3": 18.8, "from_the_nearest_Mo_site_A": 0.23, "Bader_charge_e": -0.3}, "Mo_atom_farthest_off_a_site": {"height_A": 0.01, "neighbours_A": {"Mo": [2.42, 2.42, 2.5, 2.5, 2.75, 2.76, 2.93, 2.94]}, "next_atom_beyond_those_A": 3.27, "Voronoi_volume_A3": 15.4, "from_the_nearest_Mo_site_A": 1.71}, "Bi_to_that_A": 4.52, "host_atoms_well_off_their_sites": 3, "over_the_lowest_form_eV": {"r²SCAN": 0.18}}, {"form": "D", "Bi": {"height_A": 0.15, "neighbours_A": {"Mo": [2.69, 2.75, 2.77, 2.78, 2.81, 2.87, 2.96, 3.13, 3.16, 3.16, 3.35]}, "next_atom_beyond_those_A": 3.55, "Voronoi_volume_A3": 18.6, "from_the_nearest_Mo_site_A": 0.59, "Bader_charge_e": -0.34}, "Mo_atom_farthest_off_a_site": {"height_A": 0.64, "neighbours_A": {"Mo": [2.33, 2.47, 2.57, 2.6, 2.74, 2.8, 2.86], "Bi": [2.75]}, "next_atom_beyond_those_A": 3.09, "Voronoi_volume_A3": 15.1, "from_the_nearest_Mo_site_A": 1.2}, "Bi_to_that_A": 2.75, "host_atoms_well_off_their_sites": 2, "over_the_lowest_form_eV": {"r²SCAN": 0.57}}, {"form": "E", "Bi": {"height_A": 0.31, "neighbours_A": {"Mo": [2.66, 2.67, 2.71, 2.77, 2.81, 2.82, 2.92, 2.94, 3.09, 3.12]}, "next_atom_beyond_those_A": 3.64, "Voronoi_volume_A3": 17.5, "from_the_nearest_Mo_site_A": 0.89, "Bader_charge_e": -0.43}, "Mo_atom_farthest_off_a_site": {"height_A": 0.0, "neighbours_A": {"Mo": [2.4, 2.45, 2.52, 2.61, 2.72], "Bi": [2.66]}, "next_atom_beyond_those_A": 3.11, "Voronoi_volume_A3": 16.0, "from_the_nearest_Mo_site_A": 1.71}, "Bi_to_that_A": 2.66, "host_atoms_well_off_their_sites": 2, "over_the_lowest_form_eV": {"r²SCAN": 0.6}}, {"form": "F", "Bi": {"height_A": 0.62, "neighbours_A": {"Mo": [2.63, 2.64, 2.66, 2.73, 2.78, 2.85, 2.94, 2.96, 2.96, 3.15]}, "next_atom_beyond_those_A": 3.76, "Voronoi_volume_A3": 17.1, "from_the_nearest_Mo_site_A": 1.31, "Bader_charge_e": -0.48}, "Mo_atom_farthest_off_a_site": {"height_A": 0.99, "neighbours_A": {"Mo": [2.42, 2.48, 2.54, 2.57, 2.81, 2.92], "Bi": [2.64]}, "next_atom_beyond_those_A": 3.25, "Voronoi_volume_A3": 16.2, "from_the_nearest_Mo_site_A": 1.46}, "Bi_to_that_A": 2.64, "host_atoms_well_off_their_sites": 2, "over_the_lowest_form_eV": {"r²SCAN": 0.93}}], "lowest_form_over_the_lowest_state_of_Bi_here_eV": {"r²SCAN": 2.07, "PBEsol": 2.0, "RPBE": 1.92}, "main_hops": [{"hop": 1, "between_forms": ["D", "E"], "atoms_that_move_A": [["Mo", 1.93], ["Bi", 1.91], ["Mo", 1.71], ["Mo", 1.08], ["Mo", 0.98]], "Bi_at_the_top": {"height_A": 0.0, "neighbours_A": {"Mo": [2.61, 2.61, 2.71, 2.71, 2.82, 2.83, 3.06, 3.06]}, "next_atom_beyond_those_A": 3.4, "Voronoi_volume_A3": 18.0, "Bader_charge_e": -0.32}, "top_over_its_two_ends_eV": {"r²SCAN": [0.45, 0.42]}, "top_over_the_lowest_form_eV": {"r²SCAN": 1.03}}, {"hop": 2, "between_forms": ["C", "F"], "atoms_that_move_A": [["Mo", 2.94], ["Bi", 2.84], ["Mo", 2.4], ["Mo", 1.63], ["Mo", 1.39]], "Bi_at_the_top": {"height_A": 0.09, "neighbours_A": {"Mo": [2.57, 2.6, 2.61, 2.63, 2.72, 2.72, 2.75, 2.77]}, "next_atom_beyond_those_A": 3.26, "Voronoi_volume_A3": 15.9, "Bader_charge_e": -0.61}, "top_over_its_two_ends_eV": {"r²SCAN": [1.65, 0.9]}, "top_over_the_lowest_form_eV": {"r²SCAN": 1.83}}], "lowest_route_along_[001]": {"hops_in_a_repeat": 6, "repeat_A": {"[001]": 3.15, "[1-30]": 0.0}, "highest_hop": 1, "migration_barrier_eV": {"r²SCAN": 1.03, "PBEsol": 0.95, "RPBE": 0.95}}, "lowest_route_along_[1-30]": {"hops_in_a_repeat": 2, "repeat_A": {"[001]": 1.58, "[1-30]": 4.98}, "highest_hop": 2, "migration_barrier_eV": {"r²SCAN": 1.83, "PBEsol": 1.79, "RPBE": 1.7}}}], "result": {"in the perfect crystal": {"carried_in_r²SCAN_by": "Bi in place of Mo, with one Mo vacancy", "activation_energy_eV": {"r²SCAN": 3.96, "PBEsol": 3.81, "RPBE": 3.53}}, "along [001]": {"carried_in_r²SCAN_by": "Bi as an interstitial, or on a site beside an interstitial Mo atom", "activation_energy_eV": {"r²SCAN": 3.1, "PBEsol": 2.94, "RPBE": 2.87}}, "along [1-30]": {"carried_in_r²SCAN_by": "Bi in place of Mo, with one Mo vacancy", "activation_energy_eV": {"r²SCAN": 3.36, "PBEsol": 3.41, "RPBE": 3.13}}, "segregation_energy_eV_negative_if_bound": {"r²SCAN": -1.28, "PBEsol": -1.27, "RPBE": -1.27}, "easiest_top_over_the_lowest_state_in_the_perfect_crystal_eV": {"r²SCAN": 1.82, "PBEsol": 1.67, "RPBE": 1.59}, "easiest_direction_less_the_perfect_crystal_eV": {"r²SCAN": -0.86, "PBEsol": -0.87, "RPBE": -0.67}, "agreement": "The methods agree on the sign. In r²SCAN, PBEsol and RPBE the activation energy is lower along the boundary. They span 0.20 eV, or 23% of the largest.", "with_the_segregation_energy_counted": {"about": "That difference plus the segregation energy is the change in the activation energy of the flux of Bi, while it's dilute and in equilibrium with the perfect crystal. A strongly bound one soon fills its sites, and then gains less.", "easiest_direction_less_the_perfect_crystal_eV": {"r²SCAN": -2.14, "PBEsol": -2.14, "RPBE": -1.94}, "agreement": "The methods agree on the sign. In r²SCAN, PBEsol and RPBE that flux has a lower activation energy along the boundary. They span 0.20 eV, or 9% of the largest."}, "log10_rates": {"about": "The common logarithm of (kT/h) exp(−E/kT), per second, with that activation energy as E. The prefactor is assumed, and entropies and correlation are left out, so it may be off by a few powers of ten.", "at_100_C": {"easiest direction": {"r²SCAN": -29.0, "PBEsol": -26.8, "RPBE": -25.9, "spread": 3.1}, "perfect crystal": {"r²SCAN": -40.6, "PBEsol": -38.6, "RPBE": -34.8, "spread": 5.8}}, "at_400_C": {"easiest direction": {"r²SCAN": -10.1, "PBEsol": -8.9, "RPBE": -8.3, "spread": 1.8}, "perfect crystal": {"r²SCAN": -16.5, "PBEsol": -15.4, "RPBE": -13.3, "spread": 3.2}}}}, "structures": {"of": "Bi as an interstitial, or on a site beside an interstitial Mo atom, at the boundary, relaxed in r²SCAN", "cell_A": [[7.8769, 4.9818, 0.0], [-7.8769, 4.9818, 0.0], [0.0, 0.0, 26.3914]], "boundary_at_z_A": 13.2, "symbols": "Mo Mo Mo Mo Mo Mo Mo Mo Mo Mo Mo Mo Mo Mo Mo Mo Mo Mo Mo Mo Mo Mo Mo Mo Mo Mo Mo Mo Mo Mo Mo Mo Mo Mo Mo Mo Mo Mo Mo Mo Mo Mo Mo Mo Mo Mo Mo Mo Mo Mo Mo Mo Mo Mo Mo Mo Mo Mo Mo Mo Mo Mo Mo Mo Mo Mo Mo Mo Mo Mo Mo Mo Mo Mo Mo Mo Mo Mo Mo Mo Mo Mo Mo Mo Mo Mo Mo Mo Mo Mo Mo Mo Mo Mo Mo Mo Mo Mo Mo Mo Mo Mo Mo Mo Mo Mo Mo Mo Mo Mo Mo Mo Mo Mo Mo Mo Mo Mo Mo Mo Mo Mo Mo Mo Mo Mo Mo Mo Mo Mo Bi", "lowest_form_A": [[-3.15, 9.43, 0.0], [-3.57, 6.48, 1.19], [-2.73, 6.48, 25.2], [0.0, 9.43, 0.0], [-0.42, 6.48, 1.19], [0.42, 6.48, 25.2], [1.58, 4.44, 0.0], [1.15, 1.5, 1.19], [2.0, 1.5, 25.2], [3.15, 9.43, 0.0], [2.73, 6.48, 1.19], [3.57, 6.48, 25.2], [6.3, 9.43, 0.0], [5.88, 6.48, 1.19], [6.72, 6.48, 25.2], [-1.91, 8.48, 2.08], [-1.95, 5.47, 3.08], [-3.53, 7.49, 4.07], [-1.96, 9.47, 5.05], [-1.98, 6.48, 6.02], [-3.58, 8.5, 7.02], [-3.6, 5.5, 8.0], [-2.04, 7.5, 8.96], [-0.43, 9.5, 10.0], [-3.66, 6.53, 10.89], [-1.97, 8.49, 11.94], [0.01, 6.3, 13.16], [-1.09, 8.43, 14.4], [-2.68, 6.42, 15.38], [-2.68, 9.46, 16.36], [-1.13, 7.48, 17.41], [-2.71, 5.47, 18.36], [-2.72, 8.46, 19.35], [-1.17, 6.47, 20.36], [-1.18, 9.46, 21.34], [-2.77, 7.48, 22.32], [-4.35, 5.46, 23.32], [-1.24, 8.47, 24.3], [1.24, 8.48, 2.08], [1.2, 5.47, 3.07], [-0.38, 7.48, 4.08], [1.18, 9.47, 5.05], [1.17, 6.48, 6.02], [-0.42, 8.49, 7.03], [-0.44, 5.48, 7.97], [1.14, 7.5, 8.97], [2.69, 9.48, 10.02], [-0.54, 6.49, 10.76], [1.09, 8.46, 11.98], [2.44, 5.85, 13.44], [2.01, 8.49, 14.44], [0.54, 6.46, 15.61], [0.43, 9.46, 16.39], [2.03, 7.48, 17.43], [0.44, 5.46, 18.42], [0.42, 8.47, 19.37], [1.98, 6.47, 20.36], [1.97, 9.46, 21.35], [0.38, 7.48, 22.32], [-1.2, 5.46, 23.32], [1.92, 8.47, 24.31], [2.82, 3.5, 2.09], [2.78, 0.49, 3.08], [1.2, 2.5, 4.08], [2.76, 4.49, 5.05], [2.74, 1.5, 6.04], [1.15, 3.5, 7.04], [1.14, 0.52, 8.03], [2.69, 2.51, 8.99], [4.29, 4.52, 10.0], [1.13, 1.53, 11.01], [2.91, 0.66, 13.12], [5.53, 0.71, 12.9], [3.78, 3.4, 14.35], [2.02, 1.4, 15.46], [2.11, 4.46, 16.45], [3.61, 2.48, 17.39], [2.01, 0.49, 18.39], [2.01, 3.48, 19.37], [3.56, 1.49, 20.36], [3.55, 4.48, 21.34], [1.96, 2.49, 22.32], [0.37, 0.48, 23.31], [3.49, 3.49, 24.31], [4.39, 8.48, 2.08], [4.36, 5.47, 3.08], [2.77, 7.48, 4.08], [4.33, 9.47, 5.04], [4.32, 6.49, 6.04], [2.73, 8.48, 7.04], [2.72, 5.49, 8.01], [4.28, 7.49, 8.99], [5.79, 9.46, 9.97], [2.68, 6.44, 10.96], [4.08, 8.38, 12.02], [4.98, 5.62, 13.23], [5.09, 8.48, 14.47], [3.68, 6.51, 15.54], [3.59, 9.48, 16.4], [5.18, 7.46, 17.42], [3.6, 5.47, 18.4], [3.58, 8.48, 19.37], [5.14, 6.47, 20.37], [5.12, 9.47, 21.34], [3.53, 7.48, 22.32], [1.95, 5.46, 23.32], [5.06, 8.48, 24.3], [7.54, 8.48, 2.08], [7.51, 5.47, 3.08], [5.92, 7.48, 4.07], [7.48, 9.47, 5.04], [7.47, 6.48, 6.04], [5.88, 8.48, 7.03], [5.88, 5.5, 8.02], [7.43, 7.49, 8.99], [8.97, 9.48, 10.01], [5.9, 6.49, 10.99], [7.24, 8.51, 11.85], [7.88, 5.52, 13.19], [2.76, 3.55, 11.89], [6.73, 6.47, 15.41], [6.74, 9.46, 16.43], [8.32, 7.47, 17.39], [6.73, 5.48, 18.37], [6.73, 8.47, 19.37], [8.28, 6.47, 20.34], [8.27, 9.45, 21.36], [6.68, 7.48, 22.32], [5.1, 5.46, 23.32], [8.21, 8.47, 24.31], [8.55, 8.5, 14.21]], "top_of_the_easiest_route_A": [[-3.15, 9.43, 0.0], [-3.57, 6.48, 1.19], [-2.73, 6.48, 25.2], [0.0, 9.43, 0.0], [-0.42, 6.48, 1.19], [0.42, 6.48, 25.2], [1.58, 4.44, 0.0], [1.15, 1.5, 1.19], [2.0, 1.5, 25.2], [3.15, 9.43, 0.0], [2.73, 6.48, 1.19], [3.57, 6.48, 25.2], [6.3, 9.43, 0.0], [5.88, 6.48, 1.19], [6.72, 6.48, 25.2], [-1.93, 8.48, 2.09], [-1.97, 5.47, 3.08], [-3.57, 7.48, 4.08], [-2.02, 9.46, 5.05], [-2.04, 6.48, 6.04], [-3.64, 8.48, 7.04], [-3.68, 5.47, 7.98], [-2.12, 7.47, 8.99], [-0.56, 9.45, 10.04], [-3.84, 6.49, 10.77], [-2.16, 8.44, 11.99], [-0.47, 5.62, 13.54], [-1.02, 8.53, 14.43], [-2.46, 6.49, 15.63], [-2.64, 9.47, 16.38], [-1.02, 7.5, 17.44], [-2.62, 5.47, 18.41], [-2.66, 8.48, 19.36], [-1.1, 6.47, 20.36], [-1.13, 9.46, 21.34], [-2.73, 7.48, 22.31], [-4.33, 5.47, 23.31], [-1.22, 8.48, 24.3], [1.22, 8.47, 2.09], [1.18, 5.47, 3.08], [-0.42, 7.48, 4.08], [1.13, 9.46, 5.05], [1.1, 6.48, 6.04], [-0.5, 8.47, 7.05], [-0.52, 5.48, 8.02], [1.02, 7.47, 9.02], [2.54, 9.43, 10.0], [-0.61, 6.42, 11.01], [0.88, 8.35, 12.07], [2.04, 5.71, 13.34], [2.04, 10.6, 12.86], [0.63, 6.55, 15.54], [0.55, 9.48, 16.36], [2.13, 7.48, 17.41], [0.53, 5.47, 18.39], [0.5, 8.49, 19.36], [2.04, 6.47, 20.36], [2.02, 9.46, 21.34], [0.42, 7.48, 22.31], [-1.18, 5.47, 23.31], [1.93, 8.48, 24.3], [2.79, 3.49, 2.09], [2.75, 0.48, 3.08], [1.15, 2.5, 4.08], [2.71, 4.48, 5.05], [2.68, 1.49, 6.03], [1.07, 3.5, 7.03], [1.04, 0.49, 8.0], [2.59, 2.51, 8.95], [4.2, 4.49, 10.01], [0.94, 1.57, 10.86], [2.6, 3.55, 11.96], [2.28, -1.46, 14.46], [3.73, 3.46, 14.4], [2.18, 1.44, 15.38], [2.13, 4.47, 16.35], [3.68, 2.49, 17.4], [2.1, 0.5, 18.37], [2.08, 3.49, 19.34], [3.62, 1.49, 20.36], [3.59, 4.48, 21.34], [2.0, 2.49, 22.31], [0.4, 0.48, 23.31], [3.51, 3.49, 24.3], [4.37, 8.48, 2.09], [4.33, 5.47, 3.08], [2.73, 7.48, 4.08], [4.28, 9.46, 5.04], [4.26, 6.47, 6.04], [2.64, 8.47, 7.04], [2.63, 5.48, 8.02], [4.17, 7.47, 9.0], [5.7, 9.46, 10.01], [2.65, 6.44, 10.95], [3.98, 8.35, 12.01], [4.72, 5.56, 13.19], [5.47, 8.35, 14.38], [3.71, 6.5, 15.43], [3.75, 9.46, 16.39], [5.27, 7.47, 17.4], [3.67, 5.48, 18.37], [3.66, 8.48, 19.35], [5.19, 6.47, 20.35], [5.17, 9.46, 21.35], [3.58, 7.48, 22.31], [1.97, 5.46, 23.31], [5.08, 8.47, 24.31], [7.52, 8.48, 2.09], [7.48, 5.46, 3.08], [5.88, 7.48, 4.08], [7.43, 9.46, 5.06], [7.4, 6.47, 6.04], [5.79, 8.48, 7.04], [5.78, 5.48, 8.02], [7.32, 7.48, 8.98], [8.9, 9.48, 10.03], [5.74, 6.5, 10.96], [7.17, 8.51, 11.93], [7.41, 5.72, 13.05], [8.57, 8.34, 14.32], [6.8, 6.44, 15.44], [6.91, 9.43, 16.39], [8.43, 7.46, 17.37], [6.82, 5.48, 18.37], [6.81, 8.47, 19.35], [8.35, 6.48, 20.35], [8.32, 9.46, 21.34], [6.73, 7.48, 22.31], [5.12, 5.47, 23.31], [8.23, 8.47, 24.3], [4.72, 0.84, 13.2]]}, "notes_on_the_results": {"doubts": ["For Bi in place of Mo, with one Mo vacancy, at the boundary: at its highest point along [001] the two sides have sheared by 0.6 Å, which one defect couldn't do to a wide boundary, so that barrier may depend on the cell's width.", "For Bi as an interstitial, or on a site beside an interstitial Mo atom, at the boundary: at its highest point along [001] the two sides have sheared by 0.5 Å, which one defect couldn't do to a wide boundary, so that barrier may depend on the cell's width.", "For Bi as an interstitial, or on a site beside an interstitial Mo atom, at the boundary: its highest hop along [001] moves 5 atoms at once, by 7.6 Å in all, in a cell only 9.3 Å wide, so its barrier may depend on that width.", "For Bi as an interstitial, or on a site beside an interstitial Mo atom, at the boundary: its highest hop along [1-30] moves 5 atoms at once, by 11.2 Å in all, in a cell only 9.3 Å wide, so its barrier may depend on that width."]}, "run_times": ["search for forms and paths on the learned potential PET-MAD, 27 runs (127 to 131 atoms): 2 to 2,864 s each on 8 vCPUs (AMD EPYC, Intel Xeon).", "search for forms and paths on the learned potential PET-MAD, 2 runs (129 to 131 atoms): 1,830 to 2,572 s each on 16 vCPUs (AMD EPYC).", "force constants on the learned potential PET-MAD, from which DFT's optimiser starts, 18 runs (129 to 131 atoms): 27 to 179 s each on 8 vCPUs (AMD EPYC, Intel Xeon).", "r²SCAN relaxations of forms, paths and saddles in the DFT code, 25 runs (129 to 131 atoms): 12 to 226 s each on one H100.", "r²SCAN single point, with a search for lower electronic states, in the DFT code, 24 runs (127 to 131 atoms): 31 to 59 s each on one H100.", "PBEsol stresses of the perfect crystal, for its lattice, in the DFT code (1 atoms): 5 s on 16 vCPUs (AMD EPYC).", "PBEsol single point, with a search for lower electronic states, in the DFT code, 11 runs (127 to 131 atoms): 20 to 34 s each on one H100.", "RPBE stresses of the perfect crystal, for its lattice, in the DFT code (1 atoms): 4 s on 16 vCPUs (AMD EPYC).", "RPBE single point, with a search for lower electronic states, in the DFT code, 11 runs (127 to 131 atoms): 16 to 31 s each on one H100.", "r²SCAN single point, with a search for lower electronic states, in the DFT code, 2 runs (128 to 130 atoms): 265 to 606 s each on 16 vCPUs (AMD EPYC).", "PBEsol single point, with a search for lower electronic states, in the DFT code, 2 runs (128 to 130 atoms): 143 to 260 s each on 16 vCPUs (AMD EPYC).", "RPBE single point, with a search for lower electronic states, in the DFT code, 2 runs (128 to 130 atoms): 108 to 254 s each on 16 vCPUs (AMD EPYC).", "r²SCAN relaxations of forms, paths and saddles in the DFT code, 5 runs (127 to 128 atoms): 481 to 853 s each on 8 vCPUs (AMD EPYC 9755)."]}